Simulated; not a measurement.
{"formula": "Cr5Ir6Al", "space_group": "Immm", "property": "relaxed structure and formation energy", "method": {"name": "r²SCAN", "program": "dft", "known_error": "On magnetic metals in our tests, it missed measured formation enthalpies by 0.08 eV per atom and volumes by 2% on average. Its competing phases and elements may have used any of our builds. Put on one zero, their energies agreed within 0.13 meV per atom in nine of ten, but about one magnetic run in fifty ended in another state."}, "notes": ["A learned potential took the relaxation's first steps, and DFT finished it. No distortion of lower symmetry was looked for, except any that an order of spins or orbitals brings, so the crystal may be unstable against one.", "The values with spin–orbit coupling rest on a further run, with no atom moved and the spins started along c. All the others leave it out.", "The hull is built from a list of measured and predicted phases of these elements, in the same method. Most of those were relaxed by a learned potential and then loosely by DFT, which in a few left the potential's cell as it was.", "In our tests the cohesive energies of 22 transition metals missed by 0.4 eV per atom on average, and a compound carries its elements' errors in proportion.", "The states at the Fermi level are averaged over about 0.1 eV.", "A label such as Cr1 counts that element's sites, in the structure's order.", "The formation energy is relative to antiferromagnetic bcc Cr, fcc Ir and fcc Al.", "Our list of phases has no other structure of this formula, so none was compared.", "r²SCAN puts the magnetic metals Cr, Fe and Co too low in energy beside many of their compounds, so one that has been made can seem unstable, most of all where that element is among its competing phases. In our tests, the formation energies of CoSb, Co₂P, Zr₂Co, HfCo₂, FeGe, FeSi and Cr₃Si lay about 0.1 to 0.2 eV per atom above measured ones, but those of Pt's alloys with Cr or Fe (CrPt₃, FePt, FePt₃ and Fe₃Pt) lay about as far below.", "r²SCAN can give a metal moments that are too large, or that the real one lacks, and can choose the wrong order.", "r²SCAN's large moments on Cr made several metals' volumes over 5% too large in our tests."], "values": {"formation_energy_eV_per_atom": -0.355, "energy_above_hull_meV_per_atom": 25, "cohesive_energy_eV_per_atom": 5.67, "band_gap_eV": 0.0, "states_at_fermi_level_per_eV_per_atom": 0.7, "unenhanced_sommerfeld_coefficient_mJ_per_K2_per_mol_of_atoms": 1.66, "density_g_per_cm3": 14.62, "volume_Å3_per_atom": 13.63, "magnetic_order": "antiferromagnetic", "kind_of_order_is_decided_in_this_method": true, "net_moment_μB_per_formula_unit": 0.0, "formation_energy_with_spin_orbit_eV_per_atom": -0.351, "band_gap_with_spin_orbit_eV": 0.0, "states_at_fermi_level_with_spin_orbit_per_eV_per_atom": 0.73, "dimensions_of_bonding": 3, "is_polar": false, "nearest_neighbours_Å": {"Ir–Al": 2.54, "Cr–Ir": 2.55, "Cr–Cr": 2.69}, "neighbours": {"Cr1": "4 Cr at 2.69 Å and 8 Ir (4 at 2.70 and 4 at 2.75 Å) [cuboctahedron]", "Cr2": "8 Ir (2 at 2.55, 4 at 2.59 and 2 at 2.68 Å), 2 Cr at 2.77 Å and 2 Al at 2.93 Å [cuboctahedron]", "Cr3": "8 Ir (2 at 2.64, 2 at 2.68 and 4 at 2.71 Å) and 4 Cr (2 at 2.69 and 2 at 2.77 Å) [cuboctahedron]", "Ir1": "2 Al at 2.54 Å, 6 Cr (2 at 2.64, 2 at 2.68 and 2 at 2.75 Å) and 4 Ir at 2.80 Å", "Ir2": "7 Cr at 2.55 to 2.71 Å, 1 Al at 2.58 Å and 4 Ir (2 at 2.79 and 2 at 2.80 Å) [cuboctahedron]", "Al": "8 Ir (4 at 2.54 and 4 at 2.58 Å) and 4 Cr at 2.93 Å [distorted cuboctahedron]"}, "shortest_distances_of_other_pairs_Å": {"Al–Al": 3.96}, "lowest_mixture_of_other_formulas": [{"formula": "CrIr", "space_group": "Pmma", "share_of_atoms": 0.833, "formation_energy_eV_per_atom": -0.249, "structure_is_by_analogy": true}, {"formula": "IrAl", "space_group": "Pm-3m", "share_of_atoms": 0.167, "formation_energy_eV_per_atom": -1.037, "structure_is_from": "the Materials Project"}], "energy_above_that_mixture_meV_per_atom": 25}, "structure": {"cell": {"a": 3.963, "b": 6.985, "c": 11.817}, "sites": [["Cr", "2a", 0, 0, 0], ["Cr", "4i", 0, 0, 0.3171], ["Cr", "4j", 0.5, 0, 0.1539], ["Ir", "4h", 0, 0.2267, 0.5], ["Ir", "8l", 0, 0.2629, 0.1673], ["Al", "2d", 0.5, 0, 0.5]], "relaxed_in": "r²SCAN", "before_relaxation": {"source": "a calculated one from the Alexandria database", "space_group": "Immm", "cell": {"a": 3.844, "b": 7.312, "c": 11.578}, "sites": [["Cr", "2a", 0, 0, 0], ["Cr", "4i", 0, 0, 0.32], ["Cr", "4j", 0.5, 0, 0.1641], ["Ir", "4h", 0, 0.2483, 0.5], ["Ir", "8l", 0, 0.2508, 0.1682], ["Al", "2d", 0.5, 0, 0.5]]}}, "run_times": {"relaxation_and_ground_state": ["The learned potential PET-OMat, first guess at the structure, which DFT may not use (12 atoms): 10 s on 4 vCPUs (AMD EPYC).", "r²SCAN single point, 19 runs (12 atoms): from 17 s (225 k-points, light settings) to 78 s (225 k-points, spin-polarised, light settings) on 4 vCPUs (Intel Xeon), summing to 14 min.", "r²SCAN single point, 22 runs (spin-polarised): from 6 s (12 atoms, 300 k-points, light settings) to 46 s (24 atoms, 270 k-points) on 16 vCPUs, summing to 8.2 min.", "r²SCAN relaxation, 4 runs: from 10 s (12 atoms, 240 k-points, 8 steps) to 50 s (24 atoms, 112 k-points, spin-polarised, 8 steps) on 16 vCPUs, summing to 93 s.", "r²SCAN single point with band energies (24 atoms, 270 k-points, bands at 147 k-points, spin-polarised): 45 s on 16 vCPUs (AMD EPYC).", "r²SCAN single point with density of states (24 atoms, 64 k-points, 512-point k-mesh for the density of states, spin-polarised): 19 s on 16 vCPUs (AMD EPYC).", "r²SCAN+SOC single point with density of states (24 atoms, 64 k-points, 512-point k-mesh for the density of states): 2.6 min on 16 vCPUs (Intel Xeon).", "Together these used 4.6 vCPU-hours."]}}